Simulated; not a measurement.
{"formula": "V5Mo4Al", "space_group": "P4/mmm", "property": "plasma frequency and Fermi velocity", "method": {"name": "r²SCAN", "program": "The DFT code and BoltzTraP2 26.3.1", "known_error": "In our tests on 28 metals, its plasma frequencies missed the measured ones by 13% in the median and were mostly too high, most of all in the magnets Fe and FeSn, at 1.7 and 2.6 times the measured."}, "notes": ["BoltzTraP2 interpolated the bands from 2384 irreducible k-points. The sums over the Fermi surface are at 300 K, without spin–orbit coupling. The plasma frequency is Drude's, unscreened. All electrons are taken to have one mean free path λ, which isn't calculated. Correlations that make electrons heavier are left out.", "These are the figures of the magnetic order that is given, and can change much with that order."], "caution": "The crystal's structure or ground state is in some doubt; see the notes after the results.", "structure": {"cell": {"a": 3.094, "c": 15.016}, "sites": [["V", "1a", 0, 0, 0], ["V", "2g", 0, 0, 0.2008], ["V", "2g", 0, 0, 0.3965], ["Mo", "2h", 0.5, 0.5, 0.1014], ["Mo", "2h", 0.5, 0.5, 0.3047], ["Al", "1d", 0.5, 0.5, 0.5]], "relaxed_in": "r²SCAN", "starting_structure": "a calculated one from the Alexandria database"}, "values": {"plasma_frequency_eV": 3.83, "rms_fermi_velocity_1e5_m_per_s": 4.1, "resistivity_times_mean_free_path_1e-16_ohm_m2": 15.1, "lowest_plasma_frequency_eV": 1.99, "highest_plasma_frequency_eV": 4.48, "resistivity_times_mean_free_path_along_best_axis_1e-16_ohm_m2": 11.3, "resistivity_times_mean_free_path_along_worst_axis_1e-16_ohm_m2": 45.5}, "ground_state": {"method": "r²SCAN", "program": "dft", "energy_above_hull_meV_per_atom": 33, "magnetic_order": "antiferromagnetic"}, "notes_on_the_results": {"notes": ["The plasma frequency is 4.48 eV in the ab plane and 1.99 along c, with a root mean square of 3.83. On their own k-mesh, these sums have 0.48 states per eV and atom at the Fermi level.", "The resistivity times λ is 11.3 × 10⁻¹⁶ Ω m² in the ab plane and 45.5 along c, with a harmonic mean of 15.1.", "The remaining notes are on the crystal's structure and ground state.", "DFT often gives a metal weak moments that the real one lacks, so this one's may not be real."]}, "run_times": {"this_property": ["r²SCAN single point with band energies, 13 runs (10 atoms, 676 k-points, spin-polarised): from 26 s (bands at 63 k-points) to 54 s (bands at 596 k-points) on 16 vCPUs (AMD EPYC), summing to 9.0 min.", "BoltzTraP2, band interpolation and Boltzmann transport, 5 runs (10 atoms, 28 bands): from 7 s (63 irreducible k-points) to 57 s (2,384 irreducible k-points) on 4 vCPUs, summing to 1.7 min.", "Together these used 2.5 vCPU-hours."]}}